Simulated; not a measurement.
{"material": "Pnma YAlO₃(001) on Fm-3m TiN(100)", "what": "A dielectric film's permittivity, and the inverse capacitance of its ideal interface, calculated in r²SCAN+rVV10", "check_against_measurements": "The interface capacitance from this method failed its check against measurements, so it is only an ideal, abrupt interface's and shouldn't be taken for a real device's. On six measured capacitors it did worse than guessing, being about 60 m²/F too low for two of amorphous Al₂O₃, for which sapphire stood in, and from 7 too low to 9 too high for the others. The permittivities were far better than guessing, but also missed the bars that were set beforehand: the static one through a few crystals with soft modes, and the electronic one narrowly.", "cell": {"method": "Both lattices are from r²SCAN+rVV10 in VASP, and the electrode is strained to fit the film. This is the pair's smallest fit, whose faces needn't be those that would grow. The learned potential PET-MAD, with D3's dispersion, relaxed 30 placings and chose the endings and how the two lie. r²SCAN+rVV10 in our DFT code then relaxed the stack to 0.01 eV/Å, within any symmetry that it nearly had, and with the electrode's last 3 Å held where that potential left it. The DFT runs have no spin. It wasn't searched for unstable modes, and nothing tests whether the two would react.", "film": {"bulk_lattice_lengths_A": [5.308, 7.359, 5.168], "atoms": 180, "thickness_between_outer_atoms_A": 22.5, "plane_at_the_interface_before_relaxing": "4 O"}, "electrode": {"bulk_lattice_lengths_A": [4.233, 4.233, 4.233], "atoms": 90, "thickness_between_outer_atoms_A": 8.7, "plane_at_the_interface_before_relaxing": "9 Ti and 9 N", "strain_in_the_plane": "+1.2% and −4.2%"}, "shortest_distance_across": "2.02 Å, from the electrode's Ti to the film's O"}, "definitions": "The permittivity is along the film's normal. For a film of thickness t, 1/C per area is t/(ε ε₀) plus this one interface's inverse capacitance, and a capacitor's other interface adds its own. t counts from where the film would begin if all its atoms had the density of its middle, and each Å by which that plane is moved into the film adds 11.29/ε m²/F. A negative value only means that the film acts thinner than t. The added oxide thickness is the same quantity in Å of SiO₂. The electrode's imperfect screening is included. A small part of that, the Fermi level's rise within its bands, was worked out from its levels outside the program. Here t counts from 1.42 Å above the electrode's highest atom. Our DFT code's own output counts t from the input's dielectric_boundary, midway between the two sides, and lacks that small part, so it prints another value.", "with_relaxed_ions": {"method": "r²SCAN+rVV10, on 3×3 k-points with 0.15 eV of Gaussian smearing. A charged sheet over the film draws in 3×10¹² electrons per cm², and the values come from a straight line through the potential's change in the film. The ions relax in its field, at 0 K, with the film free along its normal and in shear but clamped in its plane. Constant forces cancel those that the first relaxation left.", "program": "Our DFT code (PAW, 500 eV)", "known_error": "The permittivity was a median of 4% from measurements at room temperature, on 39 crystals, but four of the five measured above 30 came out 18 to 110% too high. The inverse capacitance failed its check, and in trials on about 40 stacks a thicker film, a tighter relaxation or an electrode's finer k-mesh moved it by up to 0.8 m²/F, but for one that then fell into another structure.", "warnings": ["Some of these results are doubtful; see the notes after them."], "errors_from_the_lines_bend_and_any_leak_alone": {"permittivity": 0.3, "inverse_capacitance_m2_per_F": 0.1}, "static_permittivity": 17.3, "inverse_interface_capacitance_m2_per_F": -5.0, "added_oxide_thickness_A": -1.7, "notes_on_the_results": {"warnings": ["The gate stack's results may be inaccurate because the permittivity varies by 1.6% near the middle of the film. Use a thicker film of one material.", "Relaxing the ions changes the inverse capacitance by 5 m²/F. So large a step can come from a soft shift of the whole film, which depends on this cell's own bonding."]}}, "with_frozen_ions": {"method": "r²SCAN+rVV10, on 3×3 k-points with 0.15 eV of Gaussian smearing. A charged sheet over the film draws in 3×10¹² electrons per cm², and the values come from a straight line through the potential's change in the film. The ions are frozen.", "program": "Our DFT code (PAW, 500 eV)", "known_error": "The permittivity was 5% too high on average, against 36 measured crystals. This inverse capacitance wasn't compared with measurements. A k-mesh twice as fine moved it by up to 0.3 m²/F on ten electrodes. VASP repeated it within 0.5 on five of the six stacks that had a value in both codes.", "errors_from_the_lines_bend_and_any_leak_alone": {"permittivity": 0.003, "inverse_capacitance_m2_per_F": 0.03}, "electronic_permittivity": 3.94, "inverse_interface_capacitance_m2_per_F": 0.3, "added_oxide_thickness_A": 0.1}, "bulk_crystal": {"method": "The dielectric response of the film's bulk crystal in r²SCAN+rVV10, along the film's normal, at 0 K and in a fixed cell", "program": "our DFT code", "known_error": "Against measurements, the electronic value was 5% too high on average (41 crystals). The static one was a median of 5% off (43), but up to 60% too high where a mode is soft, and over three times too high in rutile.", "pressure_at_this_lattice_GPa": 0.2, "static_permittivity": 17.1, "electronic_permittivity": 3.94}, "structure": {"about": "As relaxed above. The first 180 atoms are the film's.", "cell_in_the_plane_A": [[5.308, 7.359], [-5.308, 7.359]], "symbols": "O O O Y Al Al Y O O O O O O Y Al Al Y O O O O O O Y Al Al Y O O O O O O Y Al Al Y O O O O O O Y Al Al Y O O O O O O Y Al Al Y O O O O O O Y Al Al Y O O O O O O Y Al Al Y O O O O O O Y Al Al Y O O O O O O Y Al Al Y O O O O O O Y Al Al Y O O O O O O Y Al Al Y O O O O O O Y Al Al Y O O O O O O Y Al Al Y O O O O O O Y Al Al Y O O O O O O Y Al Al Y O O O O O O Y Al Al Y O O O O O O Y Al Al Y O O O Ti N Ti N Ti N Ti N Ti N Ti N Ti N Ti N Ti N Ti N Ti N Ti N Ti N Ti N Ti N Ti N Ti N Ti N Ti N Ti N Ti N Ti N Ti N Ti N Ti N Ti N Ti N Ti N Ti N Ti N Ti N Ti N Ti N Ti N Ti N Ti N Ti N Ti N Ti N Ti N Ti N Ti N Ti N Ti N Ti N", "positions_A": "1.81 3.64 39.02; -3.50 7.46 39.02; -0.18 5.55 38.64; -2.48 9.23 38.18; -5.06 7.30 38.08; 0.25 3.79 38.08; 2.80 5.55 38.39; -0.13 9.23 38.04; -1.46 11.32 37.08; 3.85 7.14 37.08; 1.11 4.00 36.51; 1.11 7.09 36.51; -2.77 9.23 35.99; -0.24 12.91 35.57; -2.62 7.38 35.55; -2.62 11.07 35.55; 0.27 1.87 35.51; 2.83 5.55 35.11; -1.08 10.73 34.47; -1.08 7.73 34.47; 1.59 3.38 34.01; -3.72 7.72 34.01; 0.14 5.55 33.37; -2.36 9.23 33.00; 0.03 0.04 32.94; 0.03 3.70 32.94; 2.41 5.55 32.88; -0.08 9.23 32.51; -1.52 11.39 31.88; 3.78 7.06 31.88; 1.13 4.03 31.43; 1.13 7.06 31.43; -2.73 9.23 30.79; -0.24 12.91 30.42; -2.62 7.39 30.36; 2.69 3.71 30.36; 0.31 1.87 30.29; 2.80 5.55 29.93; -1.07 10.74 29.29; -1.07 7.71 29.29; 1.59 3.38 28.84; -3.72 7.71 28.84; 0.14 5.55 28.20; -2.35 9.23 27.83; 0.03 0.03 27.77; 0.03 3.71 27.77; 2.41 5.55 27.71; -0.08 9.23 27.34; -1.52 11.39 26.70; 3.78 7.06 26.70; 1.13 4.03 26.25; 1.13 7.06 26.25; -2.73 9.22 25.62; -0.25 12.90 25.25; -2.62 7.39 25.19; 2.68 3.71 25.18; 0.31 1.87 25.12; 2.80 5.55 24.75; -1.07 10.74 24.11; -1.06 7.71 24.12; 1.59 3.38 23.67; -3.72 7.70 23.67; 0.16 5.55 23.03; -2.35 9.22 22.66; 0.03 0.02 22.60; 0.04 3.72 22.61; 2.43 5.56 22.52; -0.09 9.22 22.17; -1.52 11.40 21.52; 3.79 7.08 21.52; 1.15 4.04 21.09; 1.14 7.06 21.06; -2.74 9.20 20.45; -0.22 12.91 20.01; -2.63 7.36 20.00; -2.61 11.06 19.98; 0.33 1.87 20.02; 2.84 5.58 19.55; -1.03 10.77 19.00; -1.03 7.63 19.08; 1.56 3.38 18.54; -3.82 7.64 18.49; 0.40 5.60 17.71; -2.62 9.15 17.19; -0.05 0.16 17.47; 0.06 3.75 17.56; 2.69 5.71 17.33; -0.25 9.09 16.88; -1.83 11.18 16.58; 3.71 7.51 16.54; 1.81 10.99 39.02; 1.81 7.46 39.02; -0.18 12.91 38.64; 2.83 9.23 38.18; 0.25 7.30 38.08; 0.25 11.15 38.08; -2.51 5.55 38.39; -0.13 1.87 38.04; -1.46 3.96 37.08; -1.46 7.14 37.08; 1.11 11.36 36.51; -4.20 7.09 36.51; 2.54 9.23 35.99; -0.24 5.55 35.57; 2.69 7.38 35.55; -2.62 3.72 35.55; 0.27 9.23 35.51; -2.48 5.55 35.11; -1.08 3.37 34.47; 4.23 7.73 34.47; 1.59 10.74 34.01; 1.59 7.72 34.01; 0.14 12.91 33.37; 2.95 9.23 33.00; 0.03 7.40 32.94; 0.03 11.06 32.94; -2.90 5.55 32.88; -0.08 1.87 32.51; -1.52 4.03 31.88; -1.52 7.06 31.88; 1.13 11.39 31.43; -4.18 7.06 31.43; 2.57 9.23 30.79; -0.24 5.55 30.42; 2.69 7.39 30.36; 2.69 11.07 30.36; 0.31 9.23 30.29; -2.51 5.55 29.93; -1.07 3.38 29.29; 4.24 7.71 29.29; 1.59 10.74 28.84; 1.59 7.71 28.84; 0.14 12.91 28.20; 2.96 9.23 27.83; 0.03 7.39 27.77; 0.03 11.07 27.77; -2.90 5.55 27.71; -0.08 1.87 27.34; -1.53 4.03 26.71; -1.52 7.06 26.71; 1.13 11.39 26.25; -4.18 7.06 26.26; 2.57 9.23 25.61; -0.24 5.55 25.25; 2.68 7.38 25.18; 2.69 11.07 25.19; 0.31 9.23 25.12; -2.51 5.55 24.76; -1.07 3.39 24.12; 4.24 7.71 24.12; 1.59 10.75 23.66; 1.59 7.72 23.66; 0.13 12.90 23.04; 2.96 9.23 22.67; 0.03 7.38 22.60; 0.02 11.07 22.59; -2.91 5.54 22.55; -0.07 1.87 22.20; -1.52 4.04 21.53; -1.54 7.03 21.55; 1.13 11.40 21.07; -4.18 7.05 21.08; 2.54 9.25 20.45; -0.24 5.55 20.09; 2.68 7.43 19.98; -2.62 3.71 20.02; 0.30 9.23 19.96; -2.52 5.51 19.53; -1.05 3.36 18.98; 4.26 7.75 18.99; 1.49 10.77 18.41; 1.57 7.80 18.40; 0.00 12.94 17.55; 2.91 9.39 17.30; -0.19 7.36 17.52; -0.19 10.91 17.38; -3.00 5.38 17.28; 0.30 1.96 16.84; -1.39 4.07 16.58; -1.88 7.09 16.66; -1.05 4.53 6.20; 1.02 4.12 6.00; 1.02 4.12 8.21; -1.05 4.53 8.20; -1.05 4.52 10.32; 1.02 4.11 10.34; 1.00 4.08 12.48; -1.05 4.52 12.46; -1.07 4.49 14.60; 0.99 4.13 14.71; 1.31 6.16 6.20; 3.38 5.75 6.00; 3.38 5.75 8.21; 1.31 6.16 8.20; 1.32 6.16 10.31; 3.38 5.75 10.32; 3.37 5.75 12.44; 1.31 6.15 12.42; 1.26 6.16 14.39; 3.36 5.74 14.56; 3.67 7.80 6.20; -4.88 7.39 6.00; -4.88 7.39 8.21; 3.67 7.80 8.20; 3.67 7.79 10.31; -4.88 7.39 10.34; -4.86 7.41 12.49; 3.67 7.79 12.43; 3.64 7.74 14.53; -4.87 7.37 14.66; 0.72 2.07 6.20; -2.52 9.02 6.00; -2.52 9.02 8.21; 0.72 2.07 8.20; 0.72 2.07 10.33; -2.52 9.02 10.35; -2.53 9.03 12.52; 0.72 2.07 12.48; 0.63 2.07 14.60; -2.53 9.05 14.71; -2.23 11.07 6.20; -0.16 10.66 6.00; -0.16 10.66 8.21; -2.23 11.07 8.20; -2.23 11.06 10.32; -0.16 10.66 10.32; -0.18 10.66 12.43; -2.24 11.07 12.45; -2.20 11.08 14.56; -0.16 10.69 14.53; 0.13 12.70 6.20; -3.11 4.94 6.00; -3.11 4.94 8.21; 0.13 12.70 8.20; 0.13 12.71 10.32; -3.11 4.94 10.34; -3.10 4.96 12.48; 0.14 12.71 12.45; 0.13 12.72 14.45; -3.12 4.98 14.67; -2.82 6.98 6.20; -0.75 6.57 6.00; -0.75 6.57 8.21; -2.82 6.98 8.20; -2.82 6.98 10.32; -0.75 6.57 10.32; -0.76 6.58 12.42; -2.81 6.99 12.46; -2.68 6.99 14.57; -0.70 6.55 14.49; -0.46 8.61 6.20; 1.61 8.21 6.00; 1.61 8.21 8.21; -0.46 8.61 8.20; -0.46 8.62 10.32; 1.61 8.21 10.33; 1.61 8.22 12.45; -0.46 8.62 12.46; -0.40 8.67 14.56; 1.60 8.20 14.65; 1.90 10.25 6.20; -1.34 2.48 6.00; -1.34 2.48 8.21; 1.90 10.25 8.20; 1.90 10.25 10.31; -1.34 2.48 10.33; -1.34 2.46 12.45; 1.90 10.26 12.44; 1.86 10.28 14.44; -1.38 2.44 14.54"}, "run_times": ["structure search with the learned potential PET-MAD and D3 (270 atoms): 911 s on 16 vCPUs (AMD EPYC).", "r²SCAN+rVV10 relaxation of the stack in our DFT code (270 atoms): 1,354 s on 32 vCPUs (AMD EPYC).", "r²SCAN+rVV10 gating of the stack with frozen ions in our DFT code (270 atoms): 923 s on 32 vCPUs (AMD EPYC).", "r²SCAN+rVV10 gating of the stack with relaxed ions in our DFT code (270 atoms): 6,178 s on 60 vCPUs (Intel Xeon).", "r²SCAN+rVV10 dielectric response of the bulk crystal in our DFT code (20 atoms): 76 s on 16 vCPUs (AMD EPYC)."]}